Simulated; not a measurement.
{"formula": "Ni2HfSn", "space_group": "Fm-3m", "property": "relaxed structure and ground state", "method": {"name": "revPBE", "program": "dft", "in_general": "The crystal is relaxed with density functional theory in a plane-wave PAW code, using revPBE, a GGA functional, with spin. DFT starts from a learned potential's guess (PET-MAD or PET-OMat) where that lies near the starting structure, and from the starting structure too where the guess goes far. A few collinear magnetic orders are tried wherever a moment survives, and the relaxation keeps the starting symmetry unless such an order lowers it. All this is at 0 K, for perfectly ordered crystals, without zero-point energy, spin–orbit coupling, a Hubbard U or long-range dispersion forces."}, "structure": {"cell": {"a": 6.324}, "sites": [["Ni", "8c", 0.25, 0.25, 0.25], ["Hf", "4a", 0, 0, 0], ["Sn", "4b", 0.5, 0.5, 0.5]], "relaxed_in": "revPBE", "starting_structure": "a measured one from the Crystallography Open Database", "before_relaxation": {"space_group": "Fm-3m", "cell": {"a": 6.24}, "sites": [["Ni", "8c", 0.25, 0.25, 0.25], ["Hf", "4a", 0, 0, 0], ["Sn", "4b", 0.5, 0.5, 0.5]]}}, "values": {"volume_Å3_per_atom": 15.81, "density_g_per_cm3": 10.89, "formation_energy_eV_per_atom": -0.454, "band_gap_eV": 0.0, "magnetic_order": "none"}, "measured": ["Measured at an unlisted temperature: a = 6.240 Å (Journal of Magnetism and Magnetic Materials 30, 374, 1983; COD 1523151). The relaxed volume is 4.1% larger."], "notes_on_the_results": {"notes": ["Relaxed Ni₂HfSn: space group Fm-3m, 4 atoms in the primitive cell, 15.81 Å³ per atom, 10.89 g/cm³", "Neighbours: Ni has 4 Sn at 2.74 Å, 4 Hf at 2.74 Å and 6 Ni at 3.16 Å. Hf has 8 Ni at 2.74 Å and 6 Sn at 3.16 Å. Sn has 8 Ni at 2.74 Å and 6 Hf at 3.16 Å.", "Formation energy: −0.454 eV per atom, from ferromagnetic fcc Ni (space group Fm-3m), hcp Hf (space group P6_3/mmc) and grey Sn (space group Fd-3m).", "Magnetism: no moments. No lower state came from starting with parallel spins.", "Band gap (revPBE): none, so it is a metal. The density of states at the Fermi level, averaged over about 0.1 eV, is 0.53 per eV per atom."]}, "run_times": {"this_calculation": ["revPBE single point, 4 runs (4 atoms): from 3 s (5×5×5 k-mesh, spin-polarised) to 6 s (8×8×8 k-mesh, spin-polarised, light settings) on 4 vCPUs (Intel Xeon), summing to 18 s.", "revPBE relaxation, 2 runs (4 atoms): 5 s (9×9×9 k-mesh, 6 steps) and 12 s (15×15×15 k-mesh, 4 steps) on 4 vCPUs (Intel Xeon).", "revPBE single point with band energies (4 atoms, 9×9×9 k-mesh, bands at 132 k-points): 5 s on 4 vCPUs (Intel Xeon).", "Together these used 2.7 vCPU-minutes."]}}